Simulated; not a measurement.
{"formula": "AgIn4AlSe8", "space_group": "P-42m", "property": "lattice thermal conductivity", "of": {"temperature_K": 600}, "method": {"name": "the phonons' Boltzmann equation with three-phonon, four-phonon and isotope scattering, and wave-like tunnelling between branches, on forces from r²SCAN+rVV10", "program": "The DFT code, phono3py 4.13 and FourPhonon 1.3, with our own scripts for the force constants", "known_error": "In our test of r²SCAN near 300 K on 7 crystals with such strongly damped phonons, it was typically a factor of 1.4 from the measured value, and mostly too low."}, "notes": ["In and Al are ordered here on sites with like surroundings, over which a real sample may mix them at random. The conductivity is the ordered model's. Scattering by disorder is left out, so the disordered alloy's may be several times lower, above all where it mixes unlike masses.", "The conductivity is a mean over directions, for the perfect lattice as it is at 0 K, whether or not that survives to this temperature.", "The force constants were fitted to the forces in 100 randomly displaced supercells, with Born charges found by perturbation theory with r²SCAN.", "The strongest bonds set the cubic forces' share, which says little of a loosely held atom.", "The carriers' medians are weighted by the heat that each mode carries, and that of the free path needn't be the product of the other two. These medians follow whichever modes still carry the heat, so more scattering can raise them.", "The carriers' speed along a direction is only its part that way, and the figures that name no direction are of the mean.", "Branches are counted from the lowest at each wavevector.", "The phonons' mesh has 605 wavevectors, and a listed mode's share of the heat is that of all its equivalent wavevectors together. The modes nearest Γ also stand for the longer waves that the mesh misses, so their shares, and those of the lowest frequencies, depend on the mesh. The four-phonon rates are sampled at random, so the lifetime and share of a mode that is scattered mostly that way can be far off.", "Tunnelling between branches is in the conductivity, and is left out of the shares of the heat and of the medians.", "An element's sites are numbered in the order in which the structure lists them.", "Wavevectors q are in the reciprocal axes of the conventional cell.", "The remaining notes are on the crystal's structure and ground state.", "r²SCAN+rVV10 puts Cu's and Ag's filled d levels too high, so such a compound's gap is typically 0.6 to 1.1 eV too narrow, and can close."], "caution": "Some of these results are doubtful; see the notes after them.", "structure": {"cell": {"a": 5.8, "c": 11.512}, "sites": [["Ag", "1a", 0, 0, 0], ["In", "4m", 0, 0.5, 0.2527], ["Al", "1b", 0.5, 0.5, 0.5], ["Se", "4n", 0.2423, 0.2423, 0.3992], ["Se", "4n", 0.2727, 0.2727, 0.8792]], "relaxed_in": "r²SCAN+rVV10", "starting_structure": "a calculated one, made by putting other elements into a structure from the Materials Project or the Crystallography Open Database and relaxing it with the learned potential PET-OMat"}, "values": {"conductivity_W_per_m_K": 0.77, "conductivity_by_axis_W_per_m_K": {"a": 0.94, "b": 0.94, "c": 0.45}, "isotopically_pure_conductivity_W_per_m_K": 0.78, "conductivity_in_100_nm_grains_W_per_m_K": 0.64, "conductivity_by_axis_within_one_100_nm_grain_W_per_m_K": {"a": 0.79, "b": 0.79, "c": 0.33}, "frequency_below_which_heat_is_carried_in_100_nm_grains_cm-1": {"50%": 36, "90%": 69}, "percent_of_heat_by_the_lowest_three_branches_in_100_nm_grains": 49, "lattice_thermal_diffusivity_mm2_per_s": 0.52, "isochoric_heat_capacity_MJ_per_m3_K": 1.48, "heat_carriers": {"median_free_path_nm": 9.1, "median_speed_km_per_s": 1.4, "median_lifetime_ps": 5.9, "percent_of_heat_capacity_that_carries_half_the_heat": 0.85}, "heat_carriers_along_the_best_direction": {"median_speed_km_per_s": 1.0, "median_lifetime_ps": 4.6, "percent_of_heat_capacity_that_carries_half_the_heat": 0.97}, "heat_carriers_along_the_worst_direction": {"median_speed_km_per_s": 1.3, "median_lifetime_ps": 27, "percent_of_heat_capacity_that_carries_half_the_heat": 0.09}, "frequency_below_which_heat_is_carried_cm-1": {"50%": 26, "90%": 66}, "percent_of_heat_by_frequency_cm-1": {"0 to 10": 7, "10 to 20": 33, "20 to 30": 14, "30 to 40": 9, "40 to 50": 9, "50 to 60": 11, "60 to 70": 9, "70 to 80": 3, "over 80": 5}, "percent_of_heat_by_branch": {"1": 25, "2": 18, "3": 16, "4": 4, "5": 3, "6": 2, "7 to 42": 32}, "modes_that_carry_the_most_heat": [{"branch": 1, "at": "q = (1/11, 0, 0)", "equivalent_wavevectors": 4, "frequency_cm-1": 10, "speed_km_per_s": 1.8, "lifetime_ps": 75, "percent_of_heat": 5.1}, {"branch": 3, "at": "q = (1/11, 0, 0)", "equivalent_wavevectors": 4, "frequency_cm-1": 16, "speed_km_per_s": 3.0, "lifetime_ps": 26, "percent_of_heat": 4.7}, {"branch": 1, "at": "q = (1/11, 0, 1/5)", "equivalent_wavevectors": 8, "frequency_cm-1": 10, "speed_km_per_s": 1.3, "lifetime_ps": 62, "percent_of_heat": 3.9}, {"branch": 3, "at": "q = (1/11, 0, 1/5)", "equivalent_wavevectors": 8, "frequency_cm-1": 24, "speed_km_per_s": 2.6, "lifetime_ps": 14, "percent_of_heat": 3.6}, {"branch": 2, "at": "q = (1/11, 0, 0)", "equivalent_wavevectors": 4, "frequency_cm-1": 11, "speed_km_per_s": 2.0, "lifetime_ps": 36, "percent_of_heat": 3.0}, {"branch": 2, "at": "q = (1/11, 0, 1/5)", "equivalent_wavevectors": 8, "frequency_cm-1": 17, "speed_km_per_s": 2.0, "lifetime_ps": 18, "percent_of_heat": 2.7}, {"branch": 3, "at": "q = (0, 0, 1/5)", "equivalent_wavevectors": 2, "frequency_cm-1": 16, "speed_km_per_s": 2.7, "lifetime_ps": 27, "percent_of_heat": 2.2}, {"branch": 1, "at": "q = (0, 0, 1/5)", "equivalent_wavevectors": 2, "frequency_cm-1": 10, "speed_km_per_s": 1.6, "lifetime_ps": 66, "percent_of_heat": 2.1}], "heat_capacity_weighted_anharmonic_linewidth_percent_of_frequency": 5.6, "that_linewidth_without_four_phonon_scattering_percent": 3.2, "cubic_forces_at_classical_thermal_displacements_percent_of_harmonic": 28, "four_phonon_percent_of_heat_carrying_phonons_scattering": 37, "tunnelling_percent_of_conductivity": 20}, "ground_state": {"method": "r²SCAN+rVV10", "program": "dft", "energy_above_hull_meV_per_atom": 12, "magnetic_order": "none"}, "notes_on_the_results": {"notes": ["The conductivity would be 60% higher without four-phonon scattering, and 1% lower in the relaxation-time approximation.", "Our own correction for the longest sound waves, which phono3py's mesh samples poorly, gives 11% of the conductivity.", "The grains' walls are taken to scatter every phonon. The conductivity in grains includes 0.16 W/(m K) of tunnelling, which was calculated again with the walls' scattering added to the modes' widths. The values by axis within one grain include tunnelling.", "Tunnelling isn't calculated again for the mean values without four-phonon scattering and with one isotope of each element, but is held at 0.16 W/(m K).", "By the fitted force constants, the lowest optical mode at Γ is 33 cm⁻¹, moving the atoms mostly perpendicular to c, with 47% of its kinetic energy on Ag, 40% on Se (35% on Se2) and 12% on In; and the lowest mode of the waves that double the cell, at Z, is 20 cm⁻¹, moving the atoms mostly perpendicular to c, with 49% of its kinetic energy on Se (31% on Se1 and 18% on Se2) and 41% on In. Under 40 cm⁻¹ the fit can be off by tens of cm⁻¹, and can hide a weak instability. A mode can be low because its atoms are heavy, so these shares needn't show which atom is held most loosely.", "At 600 K its phonons are strongly damped. Heat then also shifts their frequencies, which is left out, and can change the value by a third or more.", "A separate calculation of its harmonic spectrum, by frozen waves, found no imaginary mode at its own wavevectors."]}, "run_times": {"this_property": ["Drawing of randomly displaced supercells: 2 s on 4 vCPUs (AMD EPYC).", "r²SCAN+rVV10 single point, 104 runs: from 12 s (42 atoms, 6 k-points) to 42 s (70 atoms, 2×2×2 k-mesh) on 16 vCPUs (AMD EPYC), summing to 42 min.", "r²SCAN DFPT permittivity and Born charges with their ground state (14 atoms, 64 k-points, 216-point k-mesh for the density and further k-points of its own for the field's response): 2.0 min on 16 vCPUs (AMD EPYC).", "phono3py and FourPhonon, phonon Boltzmann transport with three-phonon scattering and randomly sampled four-phonon processes, after a fit of force constants to given forces (14 atoms, 605 three-phonon q-points): 4.8 min on 16 vCPUs (AMD EPYC).", "Together these used 13 vCPU-hours."]}}